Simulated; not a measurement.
{"formula": "Ba2PmInS5", "space_group": "Cmc2_1", "property": "effective masses", "method": {"name": "r²SCAN+rVV10 without spin–orbit coupling or phonons, as the bare bands' conductivity masses, averaged over each edge's carriers at 300 K", "program": "Our DFT code and BoltzTraP2 26.3.1", "known_error": "We have no test with 4f electrons in the core, and in our tests against HSE06 with spin–orbit coupling, r²SCAN's mean masses were 8% off for the electrons of 12 semiconductors and 13% off for the holes of nine, which were mostly too light."}, "notes": ["A carrier's mass is the harmonic mean over directions.", "The distance to the next band is the least at one k-point, among the states within 0.1 eV of the edge.", "Spin–orbit coupling on its heavy atoms can change the masses markedly.", "Real 4f levels, which are left out, can lie within the gap, and then take the place of a band edge.", "The remaining notes are on the crystal's structure and ground state.", "Pm is calculated as trivalent, with its 4f electrons held in the core, so their moment and levels are left out. Its PAW file is pslibrary's, regenerated with an added f projector that was set by agreement with VASP.", "The gap in r²SCAN+rVV10 is usually too narrow, but the 4f levels that are left out, above all Pr's and Tb's, can really lie inside a wide gap, and make the real one narrower still."], "structure": {"cell": {"a": 4.171, "b": 18.103, "c": 12.892}, "sites": [["Ba", "4a", 0, 0.1135, 0], ["Ba", "4a", 0, 0.1324, 0.3705], ["Pm", "4a", 0, 0.2126, 0.6657], ["In", "4a", 0, 0.4532, 0.2415], ["S", "4a", 0, 0.0483, 0.6342], ["S", "4a", 0, 0.2889, 0.0229], ["S", "4a", 0, 0.3179, 0.3129], ["S", "4a", 0, 0.3614, 0.6826], ["S", "4a", 0, 0.494, 0.9128]], "relaxed_in": "r²SCAN+rVV10", "starting_structure": "a calculated one from the Alexandria database"}, "values": {"electron_mass_mₑ": 0.34, "electron_masses_by_direction_mₑ": {"along a": 0.22, "along c": 0.39, "along b": 0.66}, "electron_density_of_states_mass_mₑ": 0.36, "effective_density_of_conduction_states_at_300_K_per_cm3": 5.4e+18, "conduction_bottom_at": "Γ", "distance_to_the_next_conduction_band_eV": 0.31, "hole_mass_mₑ": 1.2, "hole_masses_by_direction_mₑ": {"along b": 0.53, "along a": 3.1, "along c": 3.3}, "hole_density_of_states_mass_mₑ": 1.5, "effective_density_of_valence_states_at_300_K_per_cm3": 4.7e+19, "valence_top_at": "Γ", "distance_to_the_next_valence_band_eV": 0.0}, "ground_state": {"method": "r²SCAN+rVV10", "program": "our DFT code", "energy_above_hull_meV_per_atom": 8, "magnetic_order_without_4f_moments": "none"}, "run_times": {"this_property": ["Our DFT code, r²SCAN+rVV10 single point with band energies, 6 runs (18 atoms, 20 k-points): from 7 s (bands at 28 k-points) to 2.7 min (bands at 320 k-points) on 16 vCPUs, summing to 7.1 min.", "BoltzTraP2, band interpolation and Boltzmann transport (18 atoms, 8 bands, 357 irreducible k-points): 10 s on 4 vCPUs (Intel Xeon).", "Together these used 1.9 vCPU-hours."]}}